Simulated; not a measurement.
{"formula": "NbRh", "space_group": "P4/mmm", "property": "plasma frequency and Fermi velocity", "method": {"name": "r²SCAN", "program": "The DFT code and BoltzTraP2 26.3.1", "known_error": "In our tests on 28 metals, its plasma frequencies missed the measured ones by 13% in the median and were mostly too high, most of all in the magnets Fe and FeSn, at 1.7 and 2.6 times the measured."}, "notes": ["BoltzTraP2 interpolated the bands from 531 irreducible k-points. The sums over the Fermi surface are at 300 K, without spin–orbit coupling. The plasma frequency is Drude's, unscreened. All electrons are taken to have one mean free path λ, which isn't calculated. Correlations that make electrons heavier are left out."], "values": {"plasma_frequency_eV": 7.68, "rms_fermi_velocity_1e5_m_per_s": 6.72, "resistivity_times_mean_free_path_1e-16_ohm_m2": 5.85, "lowest_plasma_frequency_eV": 7.62, "highest_plasma_frequency_eV": 7.81, "resistivity_times_mean_free_path_along_best_axis_1e-16_ohm_m2": 5.71, "resistivity_times_mean_free_path_along_worst_axis_1e-16_ohm_m2": 5.92}, "structure": {"cell": {"a": 2.849, "c": 3.851}, "sites": [["Nb", "1a", 0, 0, 0], ["Rh", "1d", 0.5, 0.5, 0.5]], "relaxed_in": "r²SCAN", "starting_structure": "a measured one from the Crystallography Open Database"}, "ground_state": {"method": "r²SCAN", "program": "dft", "energy_above_hull_meV_per_atom": 0, "magnetic_order": "none"}, "notes_on_the_results": {"notes": ["The plasma frequency is 7.62 eV in the ab plane and 7.81 along c, with a root mean square of 7.68.", "The resistivity times λ is 5.92 × 10⁻¹⁶ Ω m² in the ab plane and 5.71 along c, with a harmonic mean of 5.85."]}, "run_times": {"this_property": ["r²SCAN single point with band energies, 3 runs (2 atoms, 1,372 k-points): from 5 s (bands at 220 k-points) to 6 s (bands at 320 k-points) on 4 vCPUs (Intel Xeon), summing to 17 s.", "BoltzTraP2, band interpolation and Boltzmann transport, 2 runs (2 atoms, 4 bands): 10 s (220 irreducible k-points) and 14 s (531 irreducible k-points) on 4 vCPUs (Intel Xeon).", "Together these used 2.7 vCPU-minutes."]}}